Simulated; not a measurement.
{"formula": "Sc2Mo4Zn3C3", "space_group": "C2/c", "property": "Bader charges", "method": {"name": "r²SCAN, with Bader's analysis of the density", "program": "our DFT code", "known_error": "In our tests on over 100 crystals, our DFT code's and VASP's mean charges of an element differed by 0.01 e in the median, and by about 0.3 e at most, in perchlorates, where our DFT code's match a calculation with all the electrons."}, "notes": ["A Bader charge is not an oxidation state: in a salt it's usually smaller, and in an alloy it also counts how the atoms share the space.", "Our own script averages the atoms' charges, and gives any maximum of the density on a bond between two like atoms of a non-metal or metalloid to those atoms.", "Electrons between the atoms, as in an electride, count as an atom's unless the density has a maximum there."], "structure": {"cell": {"a": 9.248, "b": 5.351, "c": 13.907, "beta": 103.86}, "sites": [["Sc", "8f", 0.0418, 0.0804, 0.8919], ["Mo", "8f", 0.1117, 0.4064, 0.0804], ["Mo", "8f", 0.2263, 0.4217, 0.4197], ["Zn", "4e", 0, 0.4289, 0.25], ["Zn", "8f", 0.2446, 0.157, 0.2518], ["C", "4c", 0.25, 0.25, 0], ["C", "8f", 0.0846, 0.2533, 0.5002]], "relaxed_in": "r²SCAN", "starting_structure": "a calculated one from the Open Quantum Materials Database"}, "values": {"mean_charges_e": {"Sc": 1.61, "Mo": 0.76, "Zn": -0.48, "C": -1.6}, "mean_basin_volumes_Å3": {"Sc": 10.9, "Mo": 14.9, "Zn": 17.9, "C": 10.6}}, "ground_state": {"method": "r²SCAN", "program": "our DFT code", "energy_above_hull_meV_per_atom": 0, "magnetic_order": "none"}, "run_times": {"this_property": ["Our DFT code, r²SCAN single point with Bader charges (24 atoms, 300 k-points): 45 s on 16 vCPUs (AMD EPYC)."]}}